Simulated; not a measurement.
{"formula": "CdUO4", "space_group": "R-3m", "property": "band gap", "method": {"name": "HSE06, without phonons or spin–orbit coupling, but for the values that name the coupling", "program": "dft", "known_error": "In our three tests on gaps that end in an empty f level, HSE06 without spin–orbit coupling lay 0 to 1.1 eV above the measured optical gap."}, "notes": ["HSE06's band edges were sought on its k-mesh, at points where the ground state's bands lie at or near their edges, and where its own levels pointed to a narrower gap. So a place that symmetry doesn't fix is usually taken from those bands, and is only rough.", "The change that spin–orbit coupling makes to the gap is from HSE06 made self-consistent with it.", "Coordinates of k are in the reciprocal axes of the conventional cell.", "The remaining notes are on the crystal's structure and ground state.", "A real form can lie above another if it is made at high pressure or temperature. DFT can also misrank two forms, as r²SCAN puts rutile above anatase, and hcp Co above bcc."], "caution": "The crystal's structure or ground state is in some doubt; see the notes after the results.", "values": {"band_gap_eV": 3.53, "gap_type": "indirect", "valence_top_at": "near k = (0, 0.26, 0.32)", "conduction_bottom_at": "zone-boundary point k = (0, 0.5, 1)", "least_direct_gap_eV": 3.78, "least_direct_gap_at": "near k = (0, 0.33, 0.35)", "band_gap_with_spin_orbit_eV": 3.33, "least_direct_gap_with_spin_orbit_eV": 3.54}, "structure": {"cell": {"a": 3.851, "c": 17.637}, "sites": [["Cd", "3a", 0, 0, 0], ["U", "3b", 0, 0, 0.5], ["O", "6c", 0, 0, 0.1378], ["O", "6c", 0, 0, 0.3872]], "relaxed_in": "r²SCAN", "starting_structure": "a measured one from the Crystallography Open Database"}, "ground_state": {"method": "r²SCAN", "program": "dft", "energy_above_hull_meV_per_atom": 17, "band_gap_eV": 2.26, "band_gap_with_spin_orbit_eV": 2.07, "magnetic_order": "none"}, "notes_on_the_results": {"notes": ["The remaining notes are on the crystal's structure and ground state.", "The crystal lies 17 meV per atom above another structure of this formula, a measured one (COD 1539975) in space group Cmmm."]}, "run_times": {"this_property": ["HSE06 single point with band energies, 2 runs (6 atoms): 18 s (49 k-points, bands at 4 k-points) and 32 s (108 k-points, bands at 5 k-points) on 16 vCPUs (AMD EPYC).", "HSE06+SOC single point with band energies (6 atoms, 49 k-points, bands at 4 k-points): 65 s on 16 vCPUs (AMD EPYC).", "Together these used 31 vCPU-minutes."]}}